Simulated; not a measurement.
{"formula": "Fe4NiIr", "space_group": "P2_1/m", "property": "Mössbauer parameters", "of": {"nucleus": "193Ir"}, "method": {"name": "r²SCAN", "program": "dft", "known_error": "These runs use the DFT code's usual PAW data, as the ground state did."}, "notes": ["The hyperfine field rests on the calculated magnetic order, leaves out its orbital and dipolar parts, which can be as large, and isn't given as a value. It has hardly been tested at this nucleus, and may be several times off.", "Spin–orbit coupling is left out, which can move the gradients at and beside Ir. In our tests it moved some heavy elements' by next to nothing, and Bi's in Bi₂Se₃ by over half.", "The gradients are those of the magnetic state, whose order, uneven filling of the orbitals or slight distortion can give a site a gradient or an asymmetry that the structure's symmetry forbids.", "The remaining notes are on the crystal's structure and ground state.", "r²SCAN puts the magnetic metals Cr, Fe and Co too low in energy beside many of their compounds, so one that has been made can seem unstable, most of all where that element is among its competing phases.", "The magnetic orders were compared without spin–orbit coupling, which is strong on Ir, and can change which is lowest.", "r²SCAN can give a metal moments that are too large, or that the real one lacks, and can choose the wrong order."], "structure": {"cell": {"a": 5.049, "b": 4.068, "c": 7.13, "beta": 91.34}, "sites": [["Fe", "2e", 0.0125, 0.25, 0.2433], ["Fe", "2e", 0.3315, 0.25, 0.9228], ["Fe", "2e", 0.512, 0.25, 0.2543], ["Fe", "2e", 0.8286, 0.25, 0.9212], ["Ni", "2e", 0.6441, 0.25, 0.5981], ["Ir", "2e", 0.1516, 0.25, 0.5877]], "relaxed_in": "r²SCAN", "starting_structure": "a calculated one from the Alexandria database"}, "values": {"sites": {"Ir": {"isomer_shift_mm_per_s": 0.46, "quadrupole_splitting_mm_per_s": 0.44, "Vzz_1e21_V_per_m2": 2.76, "asymmetry": 0.46, "Vzz_axis": "at 47° to its shortest bond (to Ni)", "contact_hyperfine_field_T": null}}}, "ground_state": {"method": "r²SCAN", "program": "dft", "energy_above_hull_meV_per_atom": 93, "magnetic_order": "ferromagnetic"}, "notes_on_the_results": {"notes": ["The parameters are for atoms at rest. Velocities are for the γ ray of 73 keV. The splitting has the sign of eQVzz, for the ground level's tabulated quadrupole moment Q of +751 mb (Stone, IAEA, INDC(NDS)-0833, 2021).", "At Ir, a coarser mesh of k-points changes the quadrupole splitting by 0.03 mm/s.", "At Ir the calculation gives a contact hyperfine field of −139.6 T, counted as positive along the crystal's net spin moment.", "By Löwdin's projections in the DFT code, Ir's d orbitals hold 8.15 electrons, and dxy + dx²−y² − (dxz + dyz)/2 − dz² is −0.02, with z along the axis of Vzz. These counts move charge from anions to cations, so they compare only between sites with like neighbours, and to about 0.03 electron. A positive imbalance makes Vzz more positive, but uneven p orbitals, which aren't counted, often outweigh it.", "The isomer shift is against Ir metal, from the density at the nucleus by a straight line that is fitted to the measured shifts of 7 sites. So few sites make the known error itself unsure, and five of them are complex ions, which we calculated in salts of our own choice.", "The remaining notes are on the crystal's structure and ground state.", "The crystal's relaxation began in space group P-1 with 12 atoms in the primitive cell, and ended within 0.03 Å of the higher symmetry of space group P2_1/m."]}, "run_times": {"this_property": ["r²SCAN single point with electric field gradients (12 atoms, 1,248 k-points, spin-polarised): 6.9 min on 16 vCPUs (Intel Xeon).", "r²SCAN single point with electric field gradients on a coarser k-mesh as a check (12 atoms, 560 k-points, spin-polarised): 2.1 min on 16 vCPUs (Intel Xeon).", "r²SCAN single point (12 atoms, 640 k-points, spin-polarised): 4.9 min on 16 vCPUs (Intel Xeon).", "Together these used 3.7 vCPU-hours."]}}